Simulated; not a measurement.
{"formula": "Cr2S3", "space_group": "R-3", "property": "lattice thermal conductivity", "of": {"temperature_K": 300}, "method": {"name": "the phonons' Boltzmann equation with three-phonon, four-phonon and isotope scattering but none by spins, and wave-like tunnelling between branches, on forces from r²SCAN", "program": "The DFT code, phono3py 4.13 and FourPhonon 1.3, with our own scripts for the force constants", "known_error": "In our test of r²SCAN near 300 K on 44 crystals that are bonded in three dimensions, it lay typically 13% above single crystals' measured values and 50% above polycrystals', and one in ten was off by a factor of 2. None of those was a metal or a magnet, or held hydrogen."}, "notes": ["The conductivity is a mean over directions, for the perfect lattice as it is at 0 K, whether or not that survives to this temperature.", "The force constants were fitted to the forces in 142 randomly displaced supercells, with Born charges found by perturbation theory with PBEsol+U, on the crystal as relaxed in that, with a U of 2.8 eV on Cr.", "The forces are those of the ferrimagnetic state that was calculated, at 0 K. Heat that the spins carry is left out, and so is their scattering of phonons. That scattering would lower the lattice's part, above all where the spins are disordered. In our test at 300 K, MnF₂, MnO and MnTe, and NiO and Fe₂O₃ with a U, came out at 0.7 to 1.4 times their measured conductivities, but Cr₂O₃ at 3.4 times.", "The strongest bonds set the cubic forces' share, which says little of a loosely held atom.", "The carriers' medians are weighted by the heat that each mode carries, and that of the free path needn't be the product of the other two. These medians follow whichever modes still carry the heat, so more scattering can raise them.", "Branches are counted from the lowest at each wavevector.", "The phonons' mesh has 1,089 wavevectors, and a listed mode's share of the heat is that of all its equivalent wavevectors together. The modes nearest Γ also stand for the longer waves that the mesh misses, so their shares, and those of the lowest frequencies, depend on the mesh.", "Tunnelling between branches is in the conductivity, and is left out of the shares of the heat and of the medians.", "The grains' walls are taken to scatter every phonon. The values by axis within one grain have the bulk crystal's tunnelling.", "An element's sites are numbered in the order in which the structure lists them.", "The heat capacity and the diffusivity too are the vibrations' alone.", "Wavevectors q are in the reciprocal axes of the conventional cell.", "The remaining notes are on the crystal's structure and ground state.", "r²SCAN can choose the wrong magnetic order, or give one to a crystal that really has none."], "caution": "The crystal's structure or ground state is in some doubt; see the notes after the results.", "values": {"conductivity_W_per_m_K": 15, "conductivity_by_axis_W_per_m_K": {"a": 17, "b": 17, "c": 13}, "isotopically_pure_conductivity_W_per_m_K": 16, "conductivity_in_100_nm_grains_W_per_m_K": 8.2, "conductivity_by_axis_within_one_100_nm_grain_W_per_m_K": {"a": 9.2, "b": 9.2, "c": 6.1}, "frequency_below_which_heat_is_carried_in_100_nm_grains_cm-1": {"50%": 96, "90%": 187}, "percent_of_heat_by_the_lowest_three_branches_in_100_nm_grains": 76, "lattice_thermal_diffusivity_mm2_per_s": 7.3, "isochoric_heat_capacity_MJ_per_m3_K": 2.11, "heat_carriers": {"median_free_path_nm": 82, "median_speed_km_per_s": 3.3, "median_lifetime_ps": 25, "percent_of_heat_capacity_that_carries_half_the_heat": 1.5}, "frequency_below_which_heat_is_carried_cm-1": {"50%": 78, "90%": 157}, "percent_of_heat_by_frequency_cm-1": {"0 to 40": 18, "40 to 60": 14, "60 to 80": 19, "80 to 100": 20, "100 to 120": 12, "120 to 140": 4, "140 to 160": 3, "160 to 180": 3, "180 to 200": 2, "over 200": 5}, "percent_of_heat_by_branch": {"1": 34, "2": 23, "3": 29, "4": 2, "5": 2, "6": 1, "7 to 30": 9}, "modes_that_carry_the_most_heat": [{"branch": 3, "at": "q = (1/11, 0, 0)", "equivalent_wavevectors": 6, "frequency_cm-1": 36, "speed_km_per_s": 6.1, "lifetime_ps": 94, "percent_of_heat": 5.0}, {"branch": 1, "at": "q = (1/11, 0, 1/3)", "equivalent_wavevectors": 6, "frequency_cm-1": 30, "speed_km_per_s": 3.4, "lifetime_ps": 180, "percent_of_heat": 2.9}, {"branch": 1, "at": "q = (0, 1/11, 1/3)", "equivalent_wavevectors": 6, "frequency_cm-1": 30, "speed_km_per_s": 3.4, "lifetime_ps": 180, "percent_of_heat": 2.8}, {"branch": 3, "at": "q = (0, 0, 1/3)", "equivalent_wavevectors": 2, "frequency_cm-1": 37, "speed_km_per_s": 5.5, "lifetime_ps": 100, "percent_of_heat": 2.0}, {"branch": 3, "at": "q = (1/11, 1/11, 0)", "equivalent_wavevectors": 6, "frequency_cm-1": 62, "speed_km_per_s": 5.9, "lifetime_ps": 47, "percent_of_heat": 1.9}, {"branch": 1, "at": "q = (1/11, 0, 0)", "equivalent_wavevectors": 6, "frequency_cm-1": 22, "speed_km_per_s": 3.7, "lifetime_ps": 97, "percent_of_heat": 1.9}, {"branch": 3, "at": "q = (2/11, 0, 0)", "equivalent_wavevectors": 6, "frequency_cm-1": 71, "speed_km_per_s": 5.6, "lifetime_ps": 43, "percent_of_heat": 1.5}, {"branch": 3, "at": "q = (1/11, 0, 1/3)", "equivalent_wavevectors": 6, "frequency_cm-1": 54, "speed_km_per_s": 5.8, "lifetime_ps": 30, "percent_of_heat": 1.4}], "heat_capacity_weighted_anharmonic_linewidth_percent_of_frequency": 0.54, "cubic_forces_at_classical_thermal_displacements_percent_of_harmonic": 16, "four_phonon_percent_of_heat_carrying_phonons_scattering": 4, "tunnelling_percent_of_conductivity": 1}, "measured": ["Measured on Cr2S3 (phase not stated): thermal conductivity 2.43 W/(m K)."], "structure": {"cell": {"a": 5.958, "c": 16.806}, "sites": [["Cr", "3a", 0, 0, 0], ["Cr", "3b", 0, 0, 0.5], ["Cr", "6c", 0, 0, 0.1735], ["S", "18f", 0.0058, 0.3247, 0.0867]], "relaxed_in": "r²SCAN", "starting_structure": "a calculated one from the Materials Project"}, "ground_state": {"method": "r²SCAN", "program": "dft", "energy_above_hull_meV_per_atom": 0, "magnetic_order": "ferrimagnetic", "kind_of_order_is_decided_in_this_method": false}, "notes_on_the_results": {"notes": ["The conductivity would be 4% higher without four-phonon scattering, and unchanged in the relaxation-time approximation.", "Our own correction for the longest sound waves, which phono3py's mesh samples poorly, gives 9% of the conductivity.", "By the fitted force constants, the lowest optical mode at Γ is 160 cm⁻¹, with 72% of its kinetic energy on Cr (31% on Cr2 and 21% on Cr3) and 28% on S; and the lowest mode of the waves that double the cell, at q = (0, 0, 3/2), is 83 cm⁻¹, moving the atoms mostly perpendicular to c, with 51% of its kinetic energy on Cr (37% on Cr3 and 14% on Cr2) and 49% on S.", "A separate calculation of its harmonic spectrum, by frozen waves, found no imaginary mode at its own wavevectors.", "The remaining notes are on the crystal's structure and ground state.", "The magnetic order is undecided, since the runs disagree on how the lowest states rank. Its opposed Cr moments are equal, as in an antiferromagnet, and it counts as ferrimagnetic only because no symmetry relates their sites.", "Against the structure on which the magnetic orders were first compared, the lowest one's relaxation strains the crystal by up to 1.0% and shifts atoms by up to 0.08 Å.", "Without a U, the gap in r²SCAN of a compound with moments on an open d shell can be several times too narrow."]}, "run_times": {"this_property": ["Drawing of randomly displaced supercells: 2 s on 4 vCPUs (AMD EPYC).", "r²SCAN single point, 146 runs (spin-polarised): from 10 s (30 atoms, 9 k-points) to 33 s (50 atoms, 16 k-points) on 16 vCPUs, summing to 43 min.", "PBEsol+U single point, 14 runs (10 atoms, spin-polarised): from 6 s (4×4×4 k-mesh) to 23 s (400 k-points) on 4 vCPUs (AMD EPYC), summing to 3.5 min.", "PBEsol+U search for the lowest filling of the orbitals, 2 runs (10 atoms, 16 k-points, spin-polarised, light settings): 3 to 4 s each on 4 vCPUs (AMD EPYC).", "PBEsol+U relaxation (10 atoms, 100 k-points, spin-polarised, 5 steps): 6 s on 16 vCPUs (AMD EPYC).", "PBEsol+U single point with band energies (10 atoms, 245 k-points, bands at 146 k-points, spin-polarised): 13 s on 16 vCPUs (AMD EPYC).", "PBEsol+U single point with band energies (10 atoms, 245 k-points, bands at 3 k-points, spin-polarised): 16 s on 4 vCPUs (AMD EPYC).", "PBEsol+U DFPT permittivity and Born charges with their ground state (10 atoms, 245 k-points, 2,016-point non-uniform k-mesh for the field's response in a reduced basis, spin-polarised): 13 min on 32 vCPUs (Intel Xeon).", "phono3py and FourPhonon, phonon Boltzmann transport with three-phonon scattering and randomly sampled four-phonon processes, after a fit of force constants to given forces (10 atoms, 1,089 three-phonon q-points): 3.9 min on 16 vCPUs (Intel Xeon).", "Together these used 20 vCPU-hours."]}}